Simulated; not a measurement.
{"subject": "Diffusion of As along the Σ5 (310)[001] symmetric tilt boundary of Ir (fcc)", "series": ["Solutes and the host's own atoms diffusing along the Σ5 (310)[001] symmetric tilt boundary of Ir (fcc), in which the moving element changes", "Diffusion of As along grain boundaries of Ir (fcc), in which the boundary changes", "Diffusion of As along the Σ5 (310)[001] symmetric tilt boundary of metals, in which the host changes"], "method": "Plane-wave PAW r²SCAN, at a cutoff of 570 eV, with no spin–orbit coupling, zero-point energy, tunnelling or entropy. The periodic cell has 176 sites and one defect, 9.8 Å from its images. Its size is fixed, as are the atoms at its second boundary, 13.8 Å away. The perfect crystal's cell has 108 sites, and meshes that are about as dense. A learned potential proposed the defect's forms and the hops between them, some of several atoms at once, within about 4.5 Å of the boundary. An optimiser of ours then relaxed on r²SCAN's forces the forms that might be lowest, and the forms and saddles of the lowest routes, aiming at 0.03 eV/Å, on 4 k-points and with a Gaussian smearing of 0.25 eV. Those runs had no spin. It passed by those of the host's hops that the potential, corrected by the case's DFT results, put about 0.3 eV or more under their route's top. Hops in which atoms pass from site to site in a ring round the cell were left out. Each relaxed hop was traced from end to end, in steps that move no atom by more than about 1 Å, so a short one may have no points but its ends and its top. No frequencies were calculated. Each energy is a single point on 23 k-points, with a search for lower electronic states, extrapolated from a smearing of 0.15 eV. There the program solves a few k-points and interpolates to the rest, and the search's trials take a coarser mesh. The other methods are such single points on r²SCAN's deciding structures, on 23 k-points, scaled to their own volume of Ir: PBEsol (330 eV, lengths × 0.9959) and RPBE (330 eV, lengths × 1.011). Lengths, charges and moments are r²SCAN's. A route is a chain of hops that carries As on without end, at least partly along the named direction, and its migration barrier is its highest point over that defect's lowest form. A guest and its vacancy or extra atom travel together, within about half the cell's width, so routes on which they part are left out. Each activation energy counts from the lowest state in its own cell, so where the boundary binds the mover it can have a higher one than the crystal and still carry more. An activation energy adds the cost of forming that defect from the lowest state of As in the same cell, with the host's atoms taken from or given to the perfect crystal.", "known_errors": "In random cases without a gap, a second search, twice as hard and on another potential, changed the easiest direction's value by 0.03 eV on average (2% of the mean value), and by over 0.1 eV in 4 of 32, and the other direction's by 0.02 eV on average (1% of the mean value), and by over 0.1 eV in 3 of 32. In tests, mostly of metals' grain boundaries, a new search in a cell of about twice the area changed the easiest direction's value by 0.15 eV on average (8% of the mean value), and by over 0.1 eV in 7 of 12, and the other direction's by 0.13 eV on average (6% of the mean value), and by over 0.1 eV in 3 of 11. One ordered boundary or interface at 0 K isn't a real one, which is more disordered and has many routes.", "lab_check": "This sort missed its lab check, of activation energies in metals. Differences between guests in one metal were off by 0.41 eV, or 148% of their measured size. Differences between metals' self-diffusion were off by 0.50 eV, or 54% of their measured size. Most guests' measurements are of the triple product, which includes segregation, and were compared with the route's top over the guest in the perfect crystal. The median of three of our higher-energy boundaries stood for a polycrystal. Each was taken in its easiest direction, though a real polycrystal needs the harder ones too.", "clean_boundary": {"method": "r²SCAN", "crystal": "fcc", "sigma": 5, "disorientation_deg": 36.87, "energy_J_m2": 1.66, "excess_volume_A": 0.41, "work_of_separation_J_m2": 5.01, "roomiest_hole_radius_A": 2.13, "roomiest_hole_radius_in_the_bulk_A": 1.92, "repeat_in_coincidence_cells": 1, "found_by": "A search of 1,660 trials on interatomic potentials, ranked by the learned PET-MAD, varied the grains' slide, the boundary's number of atoms and its repeat, at the crystal's composition. r²SCAN relaxed the lowest candidates, and this is the lowest of those that ended soundly, or the simplest that ties with it."}, "in_the_perfect_crystal": [{"defect": "As on a site", "searched": {"PET-MAD": {"starts": 5, "forms": 1}, "r²SCAN": {"forms": 1}}, "forms": [{"form": "A", "As": {"neighbours_A": {"Ir": [2.73, 2.73, 2.73, 2.73, 2.73, 2.73, 2.73, 2.74, 2.74, 2.74, 2.74, 2.74]}, "next_atom_beyond_those_A": 3.83, "Voronoi_volume_A3": 14.5, "from_the_nearest_Ir_site_A": 0.01, "Bader_charge_e": 0.35}, "over_the_lowest_form_eV": {"r²SCAN": 0.0}}], "lowest_form_over_the_lowest_state_of_As_here_eV": {"r²SCAN": 0.0, "PBEsol": 0.0, "RPBE": 0.0}}, {"defect": "As in place of Ir, with one Ir vacancy", "searched": {"PET-MAD": {"starts": 20, "forms": 4, "paths": 8}, "r²SCAN": {"forms": 1, "paths": 2}}, "forms": [{"form": "A", "As": {"neighbours_A": {"Ir": [2.5, 2.5, 2.5, 2.5]}, "next_atom_beyond_those_A": 2.78, "Voronoi_volume_A3": 16.5, "from_the_nearest_Ir_site_A": 0.54, "Bader_charge_e": 0.37}, "emptiest_Ir_site_before_it_was_emptied": {"neighbours_A": {"Ir": [2.72, 2.72, 2.72, 2.72, 2.72, 2.72, 2.72, 2.72, 2.72, 2.72, 2.72, 2.72]}, "next_atom_beyond_those_A": 3.84, "Voronoi_volume_A3": 14.2}, "nearest_atom_to_that_site_now_A": 2.18, "As_to_that_A": 2.18, "over_the_lowest_form_eV": {"r²SCAN": 0.0}}], "lowest_form_over_the_lowest_state_of_As_here_eV": {"r²SCAN": 1.03, "PBEsol": 1.32, "RPBE": 1.01}, "main_hops": [{"hop": 1, "between_forms": ["A", "A"], "atoms_that_move_A": [["As", 1.64]], "As_at_the_top": {"neighbours_A": {"Ir": [2.39, 2.39, 2.39, 2.39]}, "next_atom_beyond_those_A": 2.93, "Voronoi_volume_A3": 17.3, "Bader_charge_e": 0.47}, "top_over_its_two_ends_eV": {"r²SCAN": [0.01, 0.01]}, "top_over_the_lowest_form_eV": {"r²SCAN": 0.01}}, {"hop": 2, "between_forms": ["A", "A"], "atoms_that_move_A": [["Ir", 2.71]], "Ir_at_the_top": {"neighbours_A": {"As": [2.32], "Ir": [2.51, 2.52, 2.7, 2.71, 2.72]}, "next_atom_beyond_those_A": 3.32, "Voronoi_volume_A3": 17.9, "Bader_charge_e": -0.0}, "top_over_its_two_ends_eV": {"r²SCAN": [1.95, 1.95]}, "top_over_the_lowest_form_eV": {"r²SCAN": 1.95}}], "lowest_route_in_any_direction": {"hops_in_a_repeat": 4, "repeat_A": 2.72, "highest_hop": 2, "migration_barrier_eV": {"r²SCAN": 1.95, "PBEsol": 2.11, "RPBE": 1.87}}}, {"defect": "As as an interstitial, or on a site beside an interstitial Ir atom", "not_calculated": "The learned potential put this defect's forms, and any routes that it found, over 1 eV above another's."}], "at_the_boundary": [{"defect": "As on a site", "searched": {"PET-MAD": {"starts": 23, "forms": 7}, "r²SCAN": {"forms": 3}}, "forms": [{"form": "A", "As": {"height_A": 0.67, "neighbours_A": {"Ir": [2.43, 2.54, 2.56, 2.56, 2.65, 2.88, 2.89, 2.9, 2.91]}, "next_atom_beyond_those_A": 3.31, "Voronoi_volume_A3": 15.7, "from_the_nearest_Ir_site_A": 0.09, "Bader_charge_e": 0.23}, "over_the_lowest_form_eV": {"r²SCAN": 0.0}}], "lowest_form_over_the_lowest_state_of_As_here_eV": {"r²SCAN": 0.0, "PBEsol": 0.0, "RPBE": 0.0}}, {"defect": "As in place of Ir, with one Ir vacancy", "searched": {"PET-MAD": {"starts": 169, "forms": 185, "paths": 1032}, "r²SCAN": {"forms": 20, "paths": 17, "further_tops_looked_at": 28}}, "forms": [{"form": "A", "As": {"height_A": 0.59, "neighbours_A": {"Ir": [2.48, 2.52, 2.53, 2.61, 2.62, 2.62]}, "next_atom_beyond_those_A": 3.19, "Voronoi_volume_A3": 17.7, "from_the_nearest_Ir_site_A": 0.82, "Bader_charge_e": 0.25}, "emptiest_Ir_site_before_it_was_emptied": {"height_A": 1.81, "neighbours_A": {"Ir": [2.5, 2.64, 2.65, 2.65, 2.67, 2.68, 2.71, 2.71, 2.74, 2.74]}, "next_atom_beyond_those_A": 3.69, "Voronoi_volume_A3": 14.9}, "nearest_atom_to_that_site_now_A": 1.95, "As_to_that_A": 1.95, "over_the_lowest_form_eV": {"r²SCAN": 0.0}}, {"form": "B", "As": {"height_A": 0.27, "neighbours_A": {"Ir": [2.45, 2.6, 2.6, 2.71, 2.72]}, "next_atom_beyond_those_A": 3.28, "Voronoi_volume_A3": 19.2, "from_the_nearest_Ir_site_A": 1.0, "Bader_charge_e": 0.27}, "emptiest_Ir_site_before_it_was_emptied": {"height_A": 1.81, "neighbours_A": {"Ir": [2.5, 2.64, 2.65, 2.65, 2.67, 2.68, 2.71, 2.71, 2.74, 2.74]}, "next_atom_beyond_those_A": 3.69, "Voronoi_volume_A3": 14.9}, "nearest_atom_to_that_site_now_A": 1.55, "As_to_that_A": 1.55, "over_the_lowest_form_eV": {"r²SCAN": 0.32}}, {"form": "C", "As": {"height_A": 0.72, "neighbours_A": {"Ir": [2.49, 2.51, 2.51, 2.52, 2.68]}, "next_atom_beyond_those_A": 3.03, "Voronoi_volume_A3": 18.0, "from_the_nearest_Ir_site_A": 0.67, "Bader_charge_e": 0.29}, "emptiest_Ir_site_before_it_was_emptied": {"height_A": 2.32, "neighbours_A": {"Ir": [2.63, 2.63, 2.7, 2.7, 2.71, 2.71, 2.72, 2.72, 2.72, 2.75, 2.75]}, "next_atom_beyond_those_A": 3.46, "Voronoi_volume_A3": 14.8}, "nearest_atom_to_that_site_now_A": 2.08, "As_to_that_A": 2.08, "over_the_lowest_form_eV": {"r²SCAN": 0.35}}, {"form": "D", "As": {"height_A": 1.11, "neighbours_A": {"Ir": [2.42, 2.51, 2.58, 2.67]}, "next_atom_beyond_those_A": 3.02, "Voronoi_volume_A3": 18.7, "from_the_nearest_Ir_site_A": 0.55, "Bader_charge_e": 0.33}, "emptiest_Ir_site_before_it_was_emptied": {"height_A": 1.81, "neighbours_A": {"Ir": [2.5, 2.64, 2.65, 2.65, 2.67, 2.68, 2.71, 2.71, 2.74, 2.74]}, "next_atom_beyond_those_A": 3.69, "Voronoi_volume_A3": 14.9}, "nearest_atom_to_that_site_now_A": 2.23, "As_to_that_A": 2.23, "over_the_lowest_form_eV": {"r²SCAN": 0.5}}, {"form": "E", "As": {"height_A": 0.68, "neighbours_A": {"Ir": [2.43, 2.53, 2.59, 2.59, 2.6, 2.86, 2.86, 2.91, 2.91]}, "next_atom_beyond_those_A": 3.32, "Voronoi_volume_A3": 15.5, "from_the_nearest_Ir_site_A": 0.1, "Bader_charge_e": 0.24}, "emptiest_Ir_site_before_it_was_emptied": {"height_A": 1.81, "neighbours_A": {"Ir": [2.5, 2.64, 2.65, 2.65, 2.67, 2.68, 2.71, 2.71, 2.74, 2.74]}, "next_atom_beyond_those_A": 3.69, "Voronoi_volume_A3": 14.9}, "nearest_atom_to_that_site_now_A": 2.31, "As_to_that_A": 4.68, "over_the_lowest_form_eV": {"r²SCAN": 0.68}}, {"form": "F", "As": {"height_A": 0.68, "neighbours_A": {"Ir": [2.4, 2.56, 2.56, 2.57, 2.62, 2.8, 2.81, 2.96, 2.96]}, "next_atom_beyond_those_A": 3.43, "Voronoi_volume_A3": 15.6, "from_the_nearest_Ir_site_A": 0.11, "Bader_charge_e": 0.2}, "emptiest_Ir_site_before_it_was_emptied": {"height_A": 0.59, "neighbours_A": {"Ir": [2.5, 2.63, 2.63, 2.64, 2.66, 2.77, 2.77, 2.78, 2.78]}, "next_atom_beyond_those_A": 3.26, "Voronoi_volume_A3": 15.4}, "nearest_atom_to_that_site_now_A": 2.38, "As_to_that_A": 3.23, "over_the_lowest_form_eV": {"r²SCAN": 1.08}}, {"form": "G", "As": {"height_A": 1.18, "neighbours_A": {"Ir": [2.38, 2.42, 2.42, 2.45, 2.46]}, "next_atom_beyond_those_A": 2.81, "Voronoi_volume_A3": 15.9, "from_the_nearest_Ir_site_A": 1.54, "Bader_charge_e": 0.31}, "emptiest_Ir_site_before_it_was_emptied": {"height_A": 0.59, "neighbours_A": {"Ir": [2.5, 2.63, 2.63, 2.64, 2.66, 2.77, 2.77, 2.78, 2.78]}, "next_atom_beyond_those_A": 3.26, "Voronoi_volume_A3": 15.4}, "nearest_atom_to_that_site_now_A": 2.35, "As_to_that_A": 2.9, "host_atoms_well_off_their_sites": 1, "over_the_lowest_form_eV": {"r²SCAN": 1.16}}], "lowest_form_over_the_lowest_state_of_As_here_eV": {"r²SCAN": 0.76, "PBEsol": 0.97, "RPBE": 0.75}, "main_hops": [{"hop": 1, "between_forms": ["one that isn't listed", "one that isn't listed"], "atoms_that_move_A": [["Ir", 2.11], ["Ir", 0.94]], "Ir_at_the_top": {"height_A": 0.54, "neighbours_A": {"Ir": [2.47, 2.54, 2.58, 2.67, 2.73, 2.88, 2.98]}, "next_atom_beyond_those_A": 3.27, "Voronoi_volume_A3": 18.9, "Bader_charge_e": 0.02}, "top_over_the_lowest_form_eV": {"r²SCAN": 1.65}}, {"hop": 2, "between_forms": ["B", "F"], "atoms_that_move_A": [["Ir", 2.48], ["As", 1.05]], "As_at_the_top": {"height_A": 0.3, "neighbours_A": {"Ir": [2.33, 2.43, 2.5, 2.5, 2.72, 2.74, 2.75]}, "next_atom_beyond_those_A": 3.22, "Voronoi_volume_A3": 15.1, "Bader_charge_e": 0.32}, "top_over_its_two_ends_eV": {"r²SCAN": [1.34, 0.58]}, "top_over_the_lowest_form_eV": {"r²SCAN": 1.66}}, {"hop": 3, "between_forms": ["C", "E"], "atoms_that_move_A": [["Ir", 2.7]], "Ir_at_the_top": {"height_A": 1.81, "neighbours_A": {"Ir": [2.45, 2.55, 2.63, 2.71, 2.83, 2.96, 3.04], "As": [2.52]}, "next_atom_beyond_those_A": 3.27, "Voronoi_volume_A3": 17.2, "Bader_charge_e": -0.0}, "top_over_its_two_ends_eV": {"r²SCAN": [1.32, 0.99]}, "top_over_the_lowest_form_eV": {"r²SCAN": 1.67}}, {"hop": 4, "between_forms": ["one that isn't listed", "A"], "atoms_that_move_A": [["Ir", 2.22]], "Ir_at_the_top": {"height_A": 0.54, "neighbours_A": {"As": [2.38], "Ir": [2.56, 2.56]}, "next_atom_beyond_those_A": 2.94, "Voronoi_volume_A3": 19.2, "Bader_charge_e": -0.08}, "top_over_the_lowest_form_eV": {"r²SCAN": 1.67}}, {"hop": 5, "between_forms": ["G", "D"], "atoms_that_move_A": [["Ir", 2.61], ["As", 1.26]], "As_at_the_top": {"height_A": 1.57, "neighbours_A": {"Ir": [2.32, 2.37, 2.46, 2.5, 2.64]}, "next_atom_beyond_those_A": 2.92, "Voronoi_volume_A3": 15.7, "Bader_charge_e": 0.38}, "top_over_its_two_ends_eV": {"r²SCAN": [0.52, 1.18]}, "top_over_the_lowest_form_eV": {"r²SCAN": 1.67}}], "lowest_route_along_[001]": {"hops_in_a_repeat": 8, "repeat_A": {"[001]": 3.85, "[1-30]": 0.0}, "highest_hop": 5, "migration_barrier_eV": {"r²SCAN": 1.67, "PBEsol": 1.7, "RPBE": 1.51}}, "lowest_route_along_[1-30]": {"hops_in_a_repeat": 30, "repeat_A": {"[001]": 0.0, "[1-30]": 6.08}, "highest_hop": 4, "migration_barrier_eV": {"r²SCAN": 1.67, "PBEsol": 1.67, "RPBE": 1.51}}}, {"defect": "As as an interstitial, or on a site beside an interstitial Ir atom", "searched": {"PET-MAD": {"starts": 138, "forms": 59, "paths": 1440}, "r²SCAN": {"forms": 9, "paths": 7, "further_tops_looked_at": 15}}, "forms": [{"form": "A", "As": {"height_A": 0.75, "neighbours_A": {"Ir": [2.36, 2.36, 2.4, 2.42, 2.52, 2.53, 2.7, 2.87]}, "next_atom_beyond_those_A": 3.27, "Voronoi_volume_A3": 13.7, "from_the_nearest_Ir_site_A": 1.58, "Bader_charge_e": 0.4}, "host_atoms_well_off_their_sites": 1, "over_the_lowest_form_eV": {"r²SCAN": 0.0}}, {"form": "B", "As": {"height_A": 1.39, "neighbours_A": {"Ir": [2.36, 2.38, 2.4, 2.44, 2.53, 2.6]}, "next_atom_beyond_those_A": 3.03, "Voronoi_volume_A3": 14.3, "from_the_nearest_Ir_site_A": 0.83, "Bader_charge_e": 0.41}, "Ir_atom_farthest_off_a_site": {"height_A": 0.14, "neighbours_A": {"Ir": [2.48, 2.56, 2.56, 2.62, 2.62, 2.63, 2.64, 2.74, 2.75, 3.01]}, "next_atom_beyond_those_A": 3.5, "Voronoi_volume_A3": 14.6, "from_the_nearest_Ir_site_A": 1.42}, "As_to_that_A": 4.03, "host_atoms_well_off_their_sites": 2, "over_the_lowest_form_eV": {"r²SCAN": 0.82}}, {"form": "C", "As": {"height_A": 0.41, "neighbours_A": {"Ir": [2.4, 2.43, 2.45, 2.48, 2.58, 2.67]}, "next_atom_beyond_those_A": 3.09, "Voronoi_volume_A3": 15.5, "from_the_nearest_Ir_site_A": 0.71, "Bader_charge_e": 0.37}, "Ir_atom_farthest_off_a_site": {"height_A": 0.35, "neighbours_A": {"Ir": [2.43, 2.43, 2.43, 2.65, 2.71, 2.84, 2.84], "As": [2.45]}, "next_atom_beyond_those_A": 3.07, "Voronoi_volume_A3": 14.5, "from_the_nearest_Ir_site_A": 1.76}, "As_to_that_A": 2.45, "host_atoms_well_off_their_sites": 2, "over_the_lowest_form_eV": {"r²SCAN": 1.12}}, {"form": "D", "As": {"height_A": 0.93, "neighbours_A": {"Ir": [2.43, 2.43, 2.43, 2.52, 2.54, 2.54, 2.69, 2.69, 2.89, 2.89]}, "next_atom_beyond_those_A": 3.28, "Voronoi_volume_A3": 13.3, "from_the_nearest_Ir_site_A": 0.35, "Bader_charge_e": 0.36}, "Ir_atom_farthest_off_a_site": {"height_A": 1.11, "neighbours_A": {"As": [2.43], "Ir": [2.52, 2.56, 2.6, 2.61, 2.72, 2.78, 2.92, 2.93, 3.14]}, "next_atom_beyond_those_A": 3.54, "Voronoi_volume_A3": 15.3, "from_the_nearest_Ir_site_A": 1.5}, "As_to_that_A": 2.43, "host_atoms_well_off_their_sites": 4, "over_the_lowest_form_eV": {"r²SCAN": 1.16}}, {"form": "E", "As": {"height_A": 0.43, "neighbours_A": {"Ir": [2.35, 2.37, 2.39, 2.4]}, "next_atom_beyond_those_A": 2.64, "Voronoi_volume_A3": 15.0, "from_the_nearest_Ir_site_A": 0.77, "Bader_charge_e": 0.41}, "Ir_atom_farthest_off_a_site": {"height_A": 0.3, "neighbours_A": {"As": [2.37], "Ir": [2.43, 2.6, 2.61, 2.63, 2.66, 2.79, 2.96]}, "next_atom_beyond_those_A": 3.13, "Voronoi_volume_A3": 15.1, "from_the_nearest_Ir_site_A": 1.45}, "As_to_that_A": 2.37, "host_atoms_well_off_their_sites": 2, "over_the_lowest_form_eV": {"r²SCAN": 1.23}}, {"form": "F", "As": {"height_A": 0.71, "neighbours_A": {"Ir": [2.37, 2.41, 2.48, 2.49, 2.5]}, "next_atom_beyond_those_A": 3.02, "Voronoi_volume_A3": 16.1, "from_the_nearest_Ir_site_A": 1.21, "Bader_charge_e": 0.42}, "Ir_atom_farthest_off_a_site": {"height_A": 1.29, "neighbours_A": {"As": [2.48], "Ir": [2.49, 2.52, 2.57, 2.62, 2.63, 2.77, 2.9, 3.17]}, "next_atom_beyond_those_A": 3.55, "Voronoi_volume_A3": 15.7, "from_the_nearest_Ir_site_A": 1.5}, "As_to_that_A": 2.48, "host_atoms_well_off_their_sites": 4, "over_the_lowest_form_eV": {"r²SCAN": 1.91}}], "lowest_form_over_the_lowest_state_of_As_here_eV": {"r²SCAN": 0.1, "PBEsol": 0.18, "RPBE": 0.14}, "main_hops": [{"hop": 1, "between_forms": ["A", "C"], "atoms_that_move_A": [["Ir", 1.81], ["As", 1.78], ["Ir", 1.47], ["Ir", 1.34]], "As_at_the_top": {"height_A": 0.44, "neighbours_A": {"Ir": [2.42, 2.44, 2.45, 2.54, 2.57, 2.59]}, "next_atom_beyond_those_A": 3.04, "Voronoi_volume_A3": 15.3, "Bader_charge_e": 0.36}, "top_over_its_two_ends_eV": {"r²SCAN": [1.6, 0.48]}, "top_over_the_lowest_form_eV": {"r²SCAN": 1.6}}, {"hop": 2, "between_forms": ["C", "D"], "atoms_that_move_A": [["Ir", 1.46], ["Ir", 1.36], ["As", 0.88], ["Ir", 0.83]], "As_at_the_top": {"height_A": 0.94, "neighbours_A": {"Ir": [2.4, 2.45, 2.46, 2.47, 2.47, 2.55, 2.75, 2.83, 2.88, 3.07]}, "next_atom_beyond_those_A": 3.44, "Voronoi_volume_A3": 13.7, "Bader_charge_e": 0.35}, "top_over_its_two_ends_eV": {"r²SCAN": [0.57, 0.53]}, "top_over_the_lowest_form_eV": {"r²SCAN": 1.69}}, {"hop": 3, "between_forms": ["F", "B"], "atoms_that_move_A": [["Ir", 1.31], ["As", 1.3], ["Ir", 0.92]], "As_at_the_top": {"height_A": 0.84, "neighbours_A": {"Ir": [2.34, 2.38, 2.42, 2.45, 2.52]}, "next_atom_beyond_those_A": 3.16, "Voronoi_volume_A3": 15.7, "Bader_charge_e": 0.42}, "top_over_its_two_ends_eV": {"r²SCAN": [0.11, 1.2]}, "top_over_the_lowest_form_eV": {"r²SCAN": 2.02}}, {"hop": 4, "between_forms": ["E", "F"], "atoms_that_move_A": [["Ir", 1.46], ["Ir", 1.41]], "Ir_at_the_top": {"height_A": 1.55, "neighbours_A": {"As": [2.44], "Ir": [2.49, 2.5, 2.59, 2.66, 2.71]}, "next_atom_beyond_those_A": 3.01, "Voronoi_volume_A3": 16.1, "Bader_charge_e": -0.08}, "top_over_its_two_ends_eV": {"r²SCAN": [0.91, 0.23]}, "top_over_the_lowest_form_eV": {"r²SCAN": 2.14}}], "lowest_route_along_[001]": {"hops_in_a_repeat": 4, "repeat_A": {"[001]": 3.84, "[1-30]": 0.0}, "highest_hop": 2, "migration_barrier_eV": {"r²SCAN": 1.69, "PBEsol": 1.68, "RPBE": 1.54}}, "lowest_route_along_[1-30]": {"hops_in_a_repeat": 10, "repeat_A": {"[001]": 0.0, "[1-30]": 6.08}, "highest_hop": 4, "migration_barrier_eV": {"r²SCAN": 2.14, "PBEsol": 2.29, "RPBE": 1.93}}}], "result": {"in the perfect crystal": {"carried_in_r²SCAN_by": "As in place of Ir, with one Ir vacancy", "activation_energy_eV": {"r²SCAN": 2.98, "PBEsol": 3.43, "RPBE": 2.88}}, "along [001]": {"carried_in_r²SCAN_by": "As as an interstitial, or on a site beside an interstitial Ir atom", "activation_energy_eV": {"r²SCAN": 1.79, "PBEsol": 1.86, "RPBE": 1.68}}, "along [1-30]": {"carried_in_r²SCAN_by": "As as an interstitial, or on a site beside an interstitial Ir atom", "activation_energy_eV": {"r²SCAN": 2.24, "PBEsol": 2.46, "RPBE": 2.07}}, "segregation_energy_eV_negative_if_bound": {"r²SCAN": -1.37, "PBEsol": -1.3, "RPBE": -1.22}, "easiest_top_over_the_lowest_state_in_the_perfect_crystal_eV": {"r²SCAN": 0.42, "PBEsol": 0.56, "RPBE": 0.46}, "easiest_direction_less_the_perfect_crystal_eV": {"r²SCAN": -1.19, "PBEsol": -1.57, "RPBE": -1.2}, "agreement": "The methods agree on the sign. In r²SCAN, PBEsol and RPBE the activation energy is lower along the boundary. They span 0.38 eV, or 24% of the largest.", "with_the_segregation_energy_counted": {"about": "That difference plus the segregation energy is the change in the activation energy of the flux of As, while it's dilute and in equilibrium with the perfect crystal. A strongly bound one soon fills its sites, and then gains less.", "easiest_direction_less_the_perfect_crystal_eV": {"r²SCAN": -2.56, "PBEsol": -2.87, "RPBE": -2.42}, "agreement": "The methods agree on the sign. In r²SCAN, PBEsol and RPBE that flux has a lower activation energy along the boundary. They span 0.45 eV, or 16% of the largest."}, "log10_rates": {"about": "The common logarithm of (kT/h) exp(−E/kT), per second, with that activation energy as E. The prefactor is assumed, and entropies and correlation are left out, so it may be off by a few powers of ten.", "at_100_C": {"easiest direction": {"r²SCAN": -11.3, "PBEsol": -12.2, "RPBE": -9.8, "spread": 2.4}, "perfect crystal": {"r²SCAN": -27.4, "PBEsol": -33.4, "RPBE": -26.0, "spread": 7.4}}, "at_400_C": {"easiest direction": {"r²SCAN": -0.3, "PBEsol": -0.8, "RPBE": 0.6, "spread": 1.4}, "perfect crystal": {"r²SCAN": -9.2, "PBEsol": -12.5, "RPBE": -8.4, "spread": 4.1}}}}, "structures": {"of": "As as an interstitial, or on a site beside an interstitial Ir atom, at the boundary, relaxed in r²SCAN", "cell_A": [[7.69, 6.0794, 0.0], [-7.69, 6.0794, 0.0], [0.0, 0.0, 27.5599]], "boundary_at_z_A": 13.78, "symbols": "Ir Ir Ir Ir Ir Ir Ir Ir Ir Ir Ir Ir Ir Ir Ir Ir Ir Ir Ir Ir Ir Ir Ir Ir Ir Ir Ir Ir Ir Ir Ir Ir Ir Ir Ir Ir Ir Ir Ir Ir Ir Ir Ir Ir Ir Ir Ir Ir Ir Ir Ir Ir Ir Ir Ir Ir Ir Ir Ir Ir Ir Ir Ir Ir Ir Ir Ir Ir Ir Ir Ir Ir Ir Ir Ir Ir Ir Ir Ir Ir Ir Ir Ir Ir Ir Ir Ir Ir Ir Ir Ir Ir Ir Ir Ir Ir Ir Ir Ir Ir Ir Ir Ir Ir Ir Ir Ir Ir Ir Ir Ir Ir Ir Ir Ir Ir Ir Ir Ir Ir Ir Ir Ir Ir Ir Ir Ir Ir Ir Ir Ir Ir Ir Ir Ir Ir Ir Ir Ir Ir Ir Ir Ir Ir Ir Ir Ir Ir Ir Ir Ir Ir Ir Ir Ir Ir Ir Ir Ir Ir Ir Ir Ir Ir Ir Ir Ir Ir Ir Ir Ir Ir Ir Ir Ir Ir As", "lowest_form_A": [[-0.96, 8.61, 0.59], [-2.88, 6.67, 1.09], [-0.96, 10.94, 1.81], [-0.96, 7.9, 25.75], [-2.88, 9.71, 26.47], [-0.96, 11.64, 26.97], [2.88, 2.53, 0.59], [0.96, 0.59, 1.09], [2.88, 4.87, 1.81], [2.88, 1.83, 25.75], [0.96, 3.63, 26.47], [2.88, 5.57, 26.97], [2.88, 8.61, 0.59], [0.96, 6.67, 1.09], [2.88, 10.94, 1.81], [2.88, 7.9, 25.75], [0.96, 9.71, 26.47], [2.88, 11.64, 26.97], [6.73, 8.61, 0.59], [4.81, 6.67, 1.09], [6.73, 10.94, 1.81], [6.73, 7.9, 25.75], [4.81, 9.71, 26.47], [6.73, 11.64, 26.97], [-2.88, 9.1, 2.3], [-0.96, 7.3, 2.9], [-2.89, 11.53, 3.53], [-0.96, 9.72, 4.17], [-2.88, 7.9, 4.73], [-0.97, 12.15, 5.34], [-2.89, 10.34, 5.96], [-0.96, 8.5, 6.58], [-2.87, 6.71, 7.15], [-0.97, 10.93, 7.78], [-2.9, 9.12, 8.37], [-0.96, 7.29, 8.98], [-2.91, 11.56, 9.58], [-0.99, 9.73, 10.17], [-2.89, 7.88, 10.82], [-0.96, 6.11, 11.39], [-2.88, 10.29, 11.94], [-0.96, 8.5, 12.64], [-2.85, 6.63, 13.18], [-2.89, 9.6, 14.37], [-0.97, 11.55, 14.93], [-2.89, 7.27, 15.62], [-0.99, 9.11, 16.16], [-2.9, 10.91, 16.72], [-0.97, 6.68, 17.35], [-2.89, 8.5, 18.0], [-0.97, 10.32, 18.57], [-2.9, 6.07, 19.19], [-0.96, 7.88, 19.78], [-2.88, 9.73, 20.4], [-0.96, 11.53, 20.98], [-2.88, 7.29, 21.61], [-0.96, 9.11, 22.22], [-2.88, 10.94, 22.82], [-0.96, 6.67, 23.39], [-2.88, 8.49, 24.04], [-0.96, 10.34, 24.66], [-2.88, 12.14, 25.25], [0.96, 3.02, 2.3], [2.88, 1.22, 2.91], [0.96, 5.45, 3.53], [2.88, 3.64, 4.17], [0.96, 1.82, 4.73], [2.88, 6.07, 5.34], [0.96, 4.26, 5.95], [2.88, 2.41, 6.57], [0.94, 0.63, 7.15], [2.88, 4.86, 7.78], [0.97, 3.04, 8.37], [2.88, 1.21, 8.98], [0.98, 5.48, 9.58], [2.88, 3.65, 10.21], [0.96, 1.8, 10.82], [2.88, 0.06, 11.4], [0.95, 4.21, 11.94], [2.88, 2.46, 12.66], [0.92, 0.55, 13.18], [0.96, 3.52, 14.37], [2.88, 5.38, 14.88], [0.96, 1.19, 15.62], [2.88, 3.01, 16.13], [0.97, 4.83, 16.72], [2.88, 0.6, 17.38], [0.97, 2.42, 18.0], [2.88, 4.24, 18.56], [0.97, -0.01, 19.19], [2.88, 1.81, 19.81], [0.96, 3.65, 20.4], [2.88, 5.44, 20.97], [0.96, 1.21, 21.61], [2.88, 3.03, 22.22], [0.96, 4.86, 22.82], [2.88, 0.59, 23.4], [0.96, 2.41, 24.04], [2.88, 4.26, 24.65], [0.96, 6.06, 25.25], [0.96, 9.1, 2.31], [2.88, 7.3, 2.91], [0.96, 11.53, 3.53], [2.88, 9.72, 4.18], [0.96, 7.9, 4.74], [2.88, 12.15, 5.35], [0.96, 10.34, 5.96], [2.88, 8.49, 6.59], [0.96, 6.7, 7.16], [2.88, 10.95, 7.75], [0.97, 9.12, 8.4], [2.88, 7.3, 9.04], [0.96, 11.56, 9.54], [2.88, 9.74, 10.18], [0.96, 7.89, 10.84], [2.88, 6.12, 11.47], [0.82, 10.36, 11.91], [2.88, 7.82, 13.88], [0.82, 6.46, 13.19], [0.81, 9.62, 14.41], [2.88, 11.64, 14.88], [0.94, 7.28, 15.59], [2.88, 9.15, 16.18], [0.96, 10.93, 16.76], [2.88, 6.69, 17.35], [0.96, 8.51, 17.99], [2.88, 10.32, 18.59], [0.96, 6.07, 19.16], [2.88, 7.88, 19.78], [0.96, 9.73, 20.41], [2.88, 11.54, 21.0], [0.96, 7.29, 21.6], [2.88, 9.1, 22.22], [0.96, 10.94, 22.82], [2.88, 6.67, 23.38], [0.96, 8.48, 24.03], [2.88, 10.34, 24.66], [0.96, 12.14, 25.25], [4.81, 9.1, 2.31], [6.73, 7.3, 2.9], [4.81, 11.53, 3.53], [6.73, 9.72, 4.17], [4.8, 7.9, 4.74], [6.73, 12.15, 5.34], [4.81, 10.34, 5.96], [6.72, 8.5, 6.58], [4.8, 6.7, 7.16], [6.73, 10.93, 7.78], [4.79, 9.12, 8.4], [6.72, 7.29, 8.98], [4.8, 11.56, 9.54], [6.75, 9.72, 10.17], [4.79, 7.89, 10.84], [6.72, 6.11, 11.39], [4.93, 10.36, 11.91], [6.72, 8.5, 12.64], [4.94, 6.46, 13.19], [4.95, 9.62, 14.41], [6.73, 11.55, 14.93], [4.82, 7.28, 15.59], [6.75, 9.11, 16.16], [4.8, 10.93, 16.76], [6.73, 6.68, 17.35], [4.8, 8.51, 17.99], [6.73, 10.32, 18.57], [4.8, 6.07, 19.16], [6.72, 7.88, 19.78], [4.8, 9.73, 20.41], [6.73, 11.53, 20.98], [4.8, 7.29, 21.6], [6.73, 9.11, 22.22], [4.8, 10.94, 22.82], [6.73, 6.67, 23.39], [4.81, 8.48, 24.03], [6.73, 10.34, 24.66], [4.81, 12.14, 25.25], [2.88, -2.09, 13.03]], "top_of_the_easiest_route_A": [[-0.96, 8.61, 0.59], [-2.88, 6.67, 1.09], [-0.96, 10.94, 1.81], [-0.96, 7.9, 25.75], [-2.88, 9.71, 26.47], [-0.96, 11.64, 26.97], [2.88, 2.53, 0.59], [0.96, 0.59, 1.09], [2.88, 4.87, 1.81], [2.88, 1.83, 25.75], [0.96, 3.63, 26.47], [2.88, 5.57, 26.97], [2.88, 8.61, 0.59], [0.96, 6.67, 1.09], [2.88, 10.94, 1.81], [2.88, 7.9, 25.75], [0.96, 9.71, 26.47], [2.88, 11.64, 26.97], [6.73, 8.61, 0.59], [4.81, 6.67, 1.09], [6.73, 10.94, 1.81], [6.73, 7.9, 25.75], [4.81, 9.71, 26.47], [6.73, 11.64, 26.97], [-2.88, 9.1, 2.31], [-0.96, 7.3, 2.91], [-2.88, 11.53, 3.53], [-0.96, 9.71, 4.17], [-2.88, 7.9, 4.75], [-0.96, 12.15, 5.34], [-2.88, 10.33, 5.95], [-0.95, 8.49, 6.57], [-2.89, 6.7, 7.16], [-0.97, 10.93, 7.78], [-2.87, 9.12, 8.38], [-0.94, 7.28, 8.98], [-2.87, 11.57, 9.6], [-0.95, 9.7, 10.2], [-2.88, 7.85, 10.78], [-0.98, 6.11, 11.36], [-2.88, 10.23, 11.9], [-0.95, 8.5, 12.64], [-2.91, 6.65, 13.15], [-2.88, 9.62, 14.35], [-0.98, 11.5, 14.89], [-2.88, 7.3, 15.6], [-0.98, 9.1, 16.14], [-2.89, 10.91, 16.72], [-0.97, 6.69, 17.36], [-2.9, 8.52, 17.98], [-0.97, 10.33, 18.56], [-2.88, 6.09, 19.19], [-0.97, 7.91, 19.79], [-2.89, 9.74, 20.4], [-0.97, 11.54, 20.97], [-2.89, 7.3, 21.6], [-0.96, 9.12, 22.22], [-2.89, 10.95, 22.82], [-0.96, 6.68, 23.39], [-2.89, 8.49, 24.03], [-0.96, 10.34, 24.65], [-2.88, 12.14, 25.25], [0.96, 3.02, 2.31], [2.88, 1.22, 2.9], [0.96, 5.45, 3.53], [2.89, 3.63, 4.17], [0.96, 1.82, 4.74], [2.89, 6.07, 5.34], [0.97, 4.25, 5.96], [2.88, 2.43, 6.57], [0.95, 0.61, 7.16], [2.9, 4.85, 7.78], [0.95, 3.03, 8.38], [2.87, 1.19, 8.95], [0.96, 5.45, 9.54], [2.88, 3.61, 10.17], [0.93, 1.78, 10.82], [2.88, 0.09, 11.32], [0.99, 4.18, 11.88], [2.87, 2.45, 12.64], [1.09, 0.39, 13.16], [0.99, 3.62, 14.35], [2.88, 5.48, 14.92], [0.98, 1.23, 15.56], [2.88, 3.07, 16.11], [0.95, 4.87, 16.73], [2.88, 0.63, 17.34], [0.98, 2.44, 18.0], [2.88, 4.26, 18.55], [0.96, 0.0, 19.15], [2.88, 1.82, 19.78], [0.96, 3.66, 20.4], [2.88, 5.46, 20.97], [0.96, 1.22, 21.6], [2.88, 3.04, 22.22], [0.96, 4.87, 22.82], [2.88, 0.6, 23.38], [0.96, 2.41, 24.03], [2.88, 4.26, 24.65], [0.96, 6.06, 25.25], [0.96, 9.1, 2.31], [2.88, 7.3, 2.9], [0.96, 11.53, 3.53], [2.88, 9.71, 4.18], [0.96, 7.9, 4.74], [2.88, 12.15, 5.35], [0.96, 10.33, 5.96], [2.89, 8.48, 6.59], [0.98, 6.7, 7.16], [2.88, 10.92, 7.77], [0.96, 9.1, 8.39], [2.9, 7.3, 9.03], [0.95, 11.54, 9.56], [2.89, 9.76, 10.17], [0.99, 7.84, 10.87], [2.86, 6.0, 11.41], [0.98, 10.27, 11.95], [2.76, 8.06, 12.97], [0.83, 6.42, 13.2], [0.9, 9.63, 14.38], [2.85, 11.61, 14.86], [0.93, 7.29, 15.6], [2.81, 9.11, 16.16], [0.95, 10.94, 16.71], [2.88, 6.7, 17.34], [0.94, 8.52, 18.0], [2.87, 10.34, 18.57], [0.95, 6.08, 19.17], [2.88, 7.9, 19.77], [0.96, 9.74, 20.4], [2.88, 11.54, 20.98], [0.96, 7.3, 21.6], [2.88, 9.12, 22.21], [0.96, 10.94, 22.82], [2.88, 6.68, 23.38], [0.96, 8.49, 24.03], [2.88, 10.34, 24.66], [0.96, 12.14, 25.25], [4.81, 9.1, 2.31], [6.73, 7.3, 2.91], [4.8, 11.52, 3.54], [6.73, 9.71, 4.18], [4.81, 7.9, 4.74], [6.74, 12.15, 5.35], [4.81, 10.32, 5.97], [6.72, 8.48, 6.59], [4.81, 6.69, 7.17], [6.73, 10.93, 7.76], [4.81, 9.11, 8.44], [6.7, 7.29, 9.05], [4.81, 11.53, 9.54], [6.72, 9.73, 10.19], [4.78, 7.95, 11.01], [6.75, 6.06, 11.46], [3.72, 10.32, 12.66], [6.79, 7.81, 13.8], [4.73, 6.36, 13.18], [-1.48, 3.93, 12.78], [6.72, 11.64, 14.89], [4.81, 7.29, 15.56], [6.78, 9.14, 16.18], [4.8, 10.97, 16.77], [6.73, 6.7, 17.35], [4.8, 8.52, 17.98], [6.72, 10.34, 18.58], [4.8, 6.09, 19.15], [6.73, 7.9, 19.77], [4.8, 9.74, 20.4], [6.73, 11.55, 20.99], [4.8, 7.3, 21.59], [6.73, 9.11, 22.21], [4.81, 10.95, 22.82], [6.72, 6.68, 23.38], [4.8, 8.49, 24.02], [6.73, 10.34, 24.66], [4.81, 12.14, 25.25], [4.74, 9.62, 14.72]]}, "run_times": ["search for forms and paths on the learned potential PET-MAD, 25 runs (107 to 177 atoms): 2 to 3,323 s each on 8 vCPUs (AMD EPYC, Intel Xeon).", "search for forms and paths on the learned potential PET-MAD, 2 runs (175 to 177 atoms): 8,535 to 9,834 s each on 16 vCPUs (AMD EPYC, Intel Xeon).", "force constants on the learned potential PET-MAD, from which DFT's optimiser starts, 25 runs (175 to 177 atoms): 62 to 217 s each on 8 vCPUs (AMD EPYC, Intel Xeon).", "r²SCAN relaxations of forms, paths and saddles in the DFT code, 33 runs (175 to 177 atoms): 15 to 287 s each on one H100.", "r²SCAN single point, with a search for lower electronic states, in the DFT code, 27 runs (107 to 177 atoms): 45 to 87 s each on one H100.", "PBEsol stresses of the perfect crystal, for its lattice, in the DFT code (1 atoms): 5 s on 16 vCPUs (AMD EPYC).", "PBEsol single point, with a search for lower electronic states, in the DFT code, 9 runs (175 to 177 atoms): 29 to 35 s each on one H100.", "RPBE stresses of the perfect crystal, for its lattice, in the DFT code (1 atoms): 5 s on 16 vCPUs (AMD EPYC).", "RPBE single point, with a search for lower electronic states, in the DFT code, 9 runs (175 to 177 atoms): 29 to 35 s each on one H100.", "r²SCAN single point, with a search for lower electronic states, in the DFT code, 2 runs (108 to 176 atoms): 49 to 62 s each on one H200.", "PBEsol single point, with a search for lower electronic states, in the DFT code (176 atoms): 26 s on one H200.", "RPBE single point, with a search for lower electronic states, in the DFT code (176 atoms): 26 s on one H200.", "r²SCAN relaxations of forms, paths and saddles in the DFT code, 4 runs (107 to 108 atoms): 446 to 1,678 s each on 8 vCPUs (AMD EPYC 9755).", "PBEsol single point, with a search for lower electronic states, in the DFT code, 4 runs (107 to 108 atoms): 218 to 303 s each on 8 vCPUs (AMD EPYC, AMD EPYC 9755).", "RPBE single point, with a search for lower electronic states, in the DFT code, 4 runs (107 to 108 atoms): 258 to 342 s each on 8 vCPUs (AMD EPYC, AMD EPYC 9755)."]}